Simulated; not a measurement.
{"formula": "LuAl2", "space_group": "Fd-3m", "property": "electric field gradients and quadrupole couplings", "method": {"name": "r²SCAN", "program": "dft", "known_error": "In our tests on 74 crystals, 83 quadrupole couplings of various elements lay typically 10% from the measured ones, and within 25% four times in five, though small ones can be far off."}, "notes": ["The gradients are for atoms at rest. Vzz is the tensor's principal value of largest size. A coupling is the size of eQVzz/h, for the isotope's tabulated quadrupole moment Q (Stone, IAEA, INDC(NDS)-0833, 2021).", "Spin–orbit coupling is left out, which can move the gradients at and beside Lu. In our tests it moved some heavy elements' by next to nothing, and Bi's in Bi₂Se₃ by over half."], "caution": "The crystal's structure or ground state is in some doubt; see the notes after the results.", "values": {"sites": {"Lu": {"Vzz_1e21_V_per_m2": 0.0}, "Al": {"Vzz_1e21_V_per_m2": 0.85, "asymmetry": 0.0, "Vzz_axis": "along ⟨111⟩", "isotope": "27Al", "quadrupole_coupling_size_MHz": 3.01, "highest_NQR_line_MHz": 0.902}}}, "structure": {"origin_choice": 2, "cell": {"a": 7.703}, "sites": [["Lu", "8a", 0.125, 0.125, 0.125], ["Al", "16d", 0.5, 0.5, 0.5]], "relaxed_in": "r²SCAN", "starting_structure": "a calculated one from the Materials Project"}, "ground_state": {"method": "r²SCAN", "program": "dft", "energy_above_hull_meV_per_atom": 0, "magnetic_order": "none"}, "notes_on_the_results": {"notes": ["Among the atoms of Al, Vzz lies along 4 different directions.", "By Löwdin's projections, Al's p orbital along the axis of Vzz holds 0.66 electrons, and the two across it 0.82 each on average. These counts move charge from anions to cations, so they compare only between sites with like neighbours, and to about 0.03 electron. In our tests an imbalance of under 0.2 electron followed the gradient poorly.", "The remaining notes are on the crystal's structure and ground state.", "Learned potentials relaxed some other structures of this formula and put them higher, and DFT didn't calculate them, so one may still be lower."]}, "run_times": {"this_property": ["r²SCAN single point with electric field gradients, 2 runs (6 atoms): 8 s (12×12×12 k-mesh) and 13 s (15×15×15 k-mesh) on 4 vCPUs (AMD EPYC).", "r²SCAN single point (6 atoms, 9×9×9 k-mesh): 7 s on 4 vCPUs (AMD EPYC).", "Together these used 1.9 vCPU-minutes."]}}